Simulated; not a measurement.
{"formula": "MgCdGe2As4", "space_group": "I-4", "property": "spin–orbit splittings at the band edges", "method": {"name": "r²SCAN with spin–orbit coupling", "program": "dft", "known_error": "In our tests on 11 semiconductors with no atom heavier than tellurium, r²SCAN's split-off energies were typically 5% under the measured ones (in Carrier and Wei, arXiv:cond-mat/0403409), while its gaps are usually too narrow, and its spin splittings have had only one test against measurement (Sakano et al., arXiv:1205.3005)."}, "notes": ["The bands, and so the gap, were made self-consistent with spin–orbit coupling, with no atom moved."], "caution": "The crystal's structure or ground state is in some doubt; see the notes after the results.", "values": {"r²SCAN_gap_without_the_coupling_eV": 0.79, "r²SCAN_gap_with_the_coupling_eV": 0.74, "valence_top_at": "Γ", "conduction_bottom_at": "Γ", "valence_split_off_energy_eV": 0.31, "valence_spin_splitting_meV": 3, "valence_spin_splitting_coefficient_α_eV_Å": 0.2, "conduction_spin_splitting_meV": 0, "conduction_spin_splitting_coefficient_α_eV_Å": "under 0.05"}, "structure": {"cell": {"a": 5.949, "c": 11.144}, "sites": [["Mg", "2a", 0, 0, 0], ["Cd", "2c", 0, 0.5, 0.25], ["Ge", "2b", 0, 0, 0.5], ["Ge", "2d", 0, 0.5, 0.75], ["As", "8g", 0.2232, 0.2532, 0.6232]], "relaxed_in": "r²SCAN+rVV10", "starting_structure": "a calculated one from the Open Quantum Materials Database"}, "ground_state": {"method": "r²SCAN+rVV10", "program": "dft", "energy_above_hull_meV_per_atom": 6, "magnetic_order": "none"}, "notes_on_the_results": {"notes": ["Without the coupling, the valence edge at Γ has three levels within 178 meV. With it, the second pair of levels there lies 135 meV lower than the first, and the third 401 meV lower. That fits one threefold level which the crystal field has split, with a split-off energy of 306 meV, though the levels' orbitals weren't examined.", "Without the coupling, the conduction edge isn't a threefold level that lies clear of the other bands, so it gets no split-off energy.", "Spins at the valence edge: the band's two branches lie 3.0 meV apart. The edge lies 0.008 Å⁻¹ from Γ, where time reversal makes them meet, and under 1 meV higher than the band there. Near Γ they part by 2αk, with a linear coefficient α of 0.20 eV Å across [0 0 1] and next to nothing along it. The spins turn the opposite way to k as k goes round the point, in Dresselhaus's pattern. Their component along any one axis makes up at most 50% of their squared length, with each direction of k weighted by its splitting squared.", "Spins at the conduction edge: the band's two branches lie within 1 meV of each other. Near Γ they have no splitting that is linear in k, or one with a coefficient under 0.05 eV Å.", "The remaining notes are on the crystal's structure and ground state.", "At its size, the gap in r²SCAN+rVV10 is typically 20 to 40% too narrow, by our tests, and can be under half the real one."]}, "run_times": {"this_property": ["r²SCAN single point, 2 runs (8 atoms): 7 s (4×4×4 k-mesh) and 17 s (200 k-points) on 4 vCPUs (Intel Xeon).", "r²SCAN single point with band energies, 2 runs (8 atoms, 128 k-points): 16 s (bands at 3 k-points) and 34 s (bands at 97 k-points) on 4 vCPUs (Intel Xeon).", "r²SCAN+SOC single point with band energies (8 atoms, 75 k-points, with a search for the band edges): 48 s on 16 vCPUs (AMD EPYC).", "Together these used 18 vCPU-minutes."]}}